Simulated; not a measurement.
{"formula": "CsGdTeSe", "space_group": "P6_3mc", "property": "electric field gradients and quadrupole couplings", "method": {"name": "r²SCAN+rVV10", "program": "dft", "known_error": "In our tests on 74 crystals, none a known magnet or with a U, 83 quadrupole couplings lay typically 10% from the measured ones, but small ones can be far off, and in four salts with nearly degenerate d orbitals Fe's Mössbauer splittings were mostly 1.6 to 3 times too large."}, "notes": ["The gradients are for atoms at rest. Vzz is the tensor's principal value of largest size. A coupling is the size of eQVzz/h, for the isotope's tabulated quadrupole moment Q (Stone, IAEA, INDC(NDS)-0833, 2021).", "Spin–orbit coupling is left out, which can move the gradients at and beside Gd and Te. In our tests it moved some heavy elements' by next to nothing, and Bi's in Bi₂Se₃ by over half.", "The gradient at Gd is less sure than the known error says: in our tests on three metals, Gd's was 0.4 to 1.6 times the measured one.", "The gradients are those of the magnetic state, whose order, uneven filling of the orbitals or slight distortion can give a site a gradient or an asymmetry that the structure's symmetry forbids. Where it makes a site's atoms differ, the largest is given. An NQR line leaves out the hyperfine field of that order, which would split it.", "The remaining notes are on the crystal's structure and ground state.", "The gap in r²SCAN+rVV10 is typically 20 to 30% too narrow, by our tests.", "With spin–orbit coupling a gap in r²SCAN+rVV10 is usually too narrow, so it needn't be nearer the real one than the gap without.", "r²SCAN+rVV10 can choose the wrong magnetic order, or give one to a crystal that really has none."], "values": {"sites": {"Cs": {"Vzz_1e21_V_per_m2": -12.7, "asymmetry": 0.0, "Vzz_axis": "along c", "isotope": "133Cs", "quadrupole_coupling_size_MHz": 1.05, "highest_NQR_line_MHz": 0.226}, "Gd": {"Vzz_1e21_V_per_m2": 2.76, "asymmetry": 0.07, "isotope": "155Gd", "quadrupole_coupling_size_MHz": 84.9, "highest_NQR_line_MHz": 42.5}, "Te": {"Vzz_1e21_V_per_m2": 1.32, "asymmetry": 0.02}, "Se": {"Vzz_1e21_V_per_m2": -1.09, "asymmetry": 0.04}}}, "structure": {"cell": {"a": 4.385, "c": 17.203}, "sites": [["Cs", "2b", "1/3", "2/3", 0], ["Gd", "2a", 0, 0, 0.2359], ["Te", "2b", "1/3", "2/3", 0.3404], ["Se", "2b", "1/3", "2/3", 0.6496]], "relaxed_in": "r²SCAN+rVV10", "starting_structure": "a calculated one from the Open Quantum Materials Database"}, "ground_state": {"method": "r²SCAN+rVV10", "program": "dft", "energy_above_hull_meV_per_atom": 13, "magnetic_order": "antiferromagnetic"}, "run_times": {"this_property": ["r²SCAN+rVV10 single point with electric field gradients (16 atoms, 150 k-points, spin-polarised): 2.3 min on 16 vCPUs (Intel Xeon)."]}}